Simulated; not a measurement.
{"formula": "Mn2VAl", "space_group": "Fm-3m", "property": "surface energy and work function", "of": {"face": "(1 1 1)", "termination": "half a plane of V, with Mn at 0.87 Å beneath it as cut"}, "method": {"name": "r²SCAN on a slab", "program": "dft", "known_error": "In our r²SCAN tests on four faces of Fe and Ni, work functions were 0.25 to 1.0 eV too low, and Fe's mean surface energy matched measurement; other magnets' are untested."}, "notes": ["The slab was started in the crystal's magnetic order, and no other was tried at the face.", "The surface stress is rough: in our test on one face of a metal, it went from 0.8 to 1.9 N/m with the mesh and the thickness.", "The moments are sizes, for each element's outermost atoms, however deep those lie. Each is within a sphere whose radius is about 0.4 of its atom's shortest bond, so a change in that bond at the face changes the value by that alone.", "The cut leaves half of one plane on each side, and a face that ends in a whole plane can have very different values.", "The cut breaks 25.2 Mn–V (2.62 Å), 18.9 Mn–Mn (3.03 Å), 18.9 V–Al (3.03 Å) and 12.6 Mn–Al (2.62 Å) bonds per nm², for the two new faces together.", "The slab is bare and stoichiometric. A learned potential (PET-OMat) chose its cut and starting positions, from which r²SCAN relaxed it. A reconstruction may have been missed, and no other thickness was tried.", "The remaining notes are on the crystal's structure and ground state.", "r²SCAN can give a metal moments that are too large, or that the real one lacks, and can choose the wrong order.", "r²SCAN's large moments on Mn made several metals' volumes over 5% too large in our tests."], "structure": {"cell": {"a": 6.055}, "sites": [["Mn", "8c", 0.25, 0.25, 0.25], ["V", "4a", 0, 0, 0], ["Al", "4b", 0.5, 0.5, 0.5]], "relaxed_in": "r²SCAN", "starting_structure": "a calculated one from the Materials Project", "slab": {"atoms": 24, "thickness_A": 10.5, "surface_cell": {"a": 4.28, "b": 7.42, "gamma": 90.0}}}, "values": {"surface_energy_J_per_m2": 2.38, "work_function_eV": 3.43, "tensile_surface_stress_averaged_over_directions_N_per_m": 0.0, "outer_atoms_move_out_from_slab_middle_A": {"V": -0.22}, "moment_within_spheres_of_topmost_atoms_μB": {"V": 2.39, "Mn": 3.65}, "their_moment_within_spheres_in_the_crystal_μB": {"V": 2.02, "Mn": 3.29}}, "ground_state": {"method": "r²SCAN", "program": "dft", "energy_above_hull_meV_per_atom": 0, "magnetic_order": "ferrimagnetic"}, "notes_on_the_results": {"notes": ["Another cut of this face gives 2.26 J/m², as the mean of its two sides.", "Another cut of this face gives 2.24 J/m², as the mean of its two sides."]}, "run_times": {"this_property": ["The learned potential PET-OMat, first guess at the structure, which DFT may not use (4 atoms): 8 s on 4 vCPUs (AMD EPYC).", "The learned potential PET-OMat, screening and relaxations of candidate slabs, 3 runs (at most 96 atoms): from 19 s (1 face) to 63 s (8 faces) on 16 vCPUs (AMD EPYC), summing to 1.9 min.", "r²SCAN relaxation in a fixed cell, 5 runs (spin-polarised, cell with vacuum): from 20 s (12 atoms, 81 k-points, 5 steps) to 2.3 min (24 atoms, 45 k-points, 6 steps) on 16 vCPUs (AMD EPYC), summing to 4.4 min.", "r²SCAN single point, 6 runs (spin-polarised): from 16 s (12 atoms, 169 k-points, cell with vacuum) to 1.8 min (24 atoms, 104 k-points, cell with vacuum) on 16 vCPUs (AMD EPYC), summing to 5.4 min.", "r²SCAN single point, 3 runs (4 atoms, spin-polarised): from 57 s (3,211 k-points) to 1.9 min (3,627 k-points) on 4 vCPUs (AMD EPYC), summing to 3.9 min.", "Together these used 3.4 vCPU-hours.", "These runs were for 5 cuts of its faces together."]}}